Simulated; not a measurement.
{"formula": "Ca(NH3BH3)2(BH4)2", "space_group": "Aea2", "property": "effective masses", "method": {"name": "r²SCAN+rVV10 without spin–orbit coupling or phonons, as the bare bands' conductivity masses, averaged over each edge's carriers at 300 K", "program": "The DFT code and BoltzTraP2 26.3.1", "known_error": "We have no test on bands as narrow as its holes', whose masses depend strongly on the functional, and whose real carriers often hop as small polarons, while in our tests the electrons' masses of 12 semiconductors were 8% off HSE06's."}, "notes": ["The layers lie in the ac plane.", "A carrier's mass is the harmonic mean over directions.", "The distance to the next band is the least at one k-point, among the states within 0.1 eV of the edge.", "Coordinates of k are in the reciprocal axes of the conventional cell.", "The remaining notes are on the crystal's structure and ground state.", "The gap in r²SCAN+rVV10 is typically 20 to 30% too narrow, by our tests."], "structure": {"cell": {"a": 8.055, "b": 12.966, "c": 8.037}, "sites": [["Ca", "4a", 0, 0, 0.004], ["B", "8b", 0.062, 0.2144, 0.0766], ["B", "8b", 0.2266, 0.492, 0.2319], ["N", "8b", 0.0008, 0.1822, 0.4925], ["H", "8b", 0.0685, 0.1952, 0.3868], ["H", "8b", 0.0599, 0.3334, 0.6244], ["H", "8b", 0.0727, 0.1394, 0.5712], ["H", "8b", 0.0958, 0.364, 0.9582], ["H", "8b", 0.1308, 0.0108, 0.2729], ["H", "8b", 0.1392, 0.1658, 0.9726], ["H", "8b", 0.1535, 0.2357, 0.1912], ["H", "8b", 0.1414, 0.0662, 0.7684], ["H", "8b", 0.1792, 0.4136, 0.3029], ["H", "8b", 0.2147, 0.4789, 0.0819]], "relaxed_in": "r²SCAN+rVV10", "starting_structure": "a calculated one from the Open Quantum Materials Database"}, "values": {"electron_mass_mₑ": 1.3, "electron_masses_by_direction_mₑ": {"along a": 0.77, "along c": 0.97, "along b": 29}, "electron_mass_within_layers_mₑ": 0.86, "electron_density_of_states_mass_mₑ": 2.5, "effective_density_of_conduction_states_at_300_K_per_cm3": 9.9e+19, "conduction_bottom_at": "Γ", "distance_to_the_next_conduction_band_eV": 0.0, "hole_mass_mₑ": 3.6, "hole_masses_by_direction_mₑ": {"along a": 2.1, "along b": 4.9, "along c": 6.7}, "hole_mass_within_layers_mₑ": 3.2, "hole_density_of_states_mass_mₑ": 3.3, "effective_density_of_valence_states_at_300_K_per_cm3": 1.5e+20, "valence_top_at": "zone-boundary point k = (0, 1, 0)", "distance_to_the_next_valence_band_eV": 0.0}, "ground_state": {"method": "r²SCAN+rVV10", "program": "dft", "energy_above_hull_meV_per_atom": 21, "magnetic_order": "none"}, "run_times": {"this_property": ["r²SCAN+rVV10 single point with band energies, 7 runs (54 atoms, 3×3×3 k-mesh): from 8 s (bands at 1 k-point) to 64 s (bands at 320 k-points) on 16 vCPUs, summing to 2.9 min.", "BoltzTraP2, band interpolation and Boltzmann transport (54 atoms, 10 bands, 616 irreducible k-points): 20 s on 4 vCPUs (Intel Xeon).", "Together these used 48 vCPU-minutes."]}}